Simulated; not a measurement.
{"formula": "Li2MnF5", "space_group": "C2/c", "property": "shifts of the vibrations at Γ with pressure", "method": {"name": "harmonic modes at Γ, from force constants by displacements in r²SCAN+U, in cells with 2% less and more volume, with the shape and atoms relaxed, in the same magnetic order", "program": "The DFT code, with our own scripts for the modes and their slopes", "known_error": "We haven't tested a magnet's slopes against measurement, but in 14 insulators without moments, half of 62 measured slopes, all under 10 cm⁻¹ per GPa, were met within 0.4."}, "notes": ["A Grüneisen parameter is −d ln ν/d ln V, and a slope is that times the frequency over the bulk modulus, both at zero pressure and 0 K.", "In our tests, two codes' Grüneisen parameters differed by up to 0.15 for lines above 170 cm⁻¹, and mostly by up to 0.4 for those from 90 to 150, and none under 90 was compared. For a line near 90 cm⁻¹ that pressure softens fast, they were −5.9 and −4.4.", "Polar modes are taken at their transverse frequencies.", "The magnetic order lowers the symmetry, and so splits some lines. Their means are given.", "The cell's angles change too, so the axes' changes needn't add up to the volume's.", "The remaining notes are on the crystal's structure and ground state.", "In our tests on five chlorides and bromides, the gap in r²SCAN with a U was up to 1.5 eV too narrow. We have tested no fluoride, whose gap may be several eV too narrow.", "r²SCAN+U can choose the wrong magnetic order, or give one to a crystal that really has none."], "values": {"highest_mode_slope_cm-1_per_GPa": 6.6, "highest_mode_gruneisen_parameter": 0.6, "least_gruneisen_parameter_of_modes_from_50_cm-1": 0.08, "modes": [{"frequency_cm-1": 101, "symmetry": "Au", "allowed_in": "infrared", "gruneisen_parameter": 1.3, "slope_cm-1_per_GPa": 2.4, "kinetic_energy_and_motion": "F 57%, Mn 38%"}, {"frequency_cm-1": 104, "symmetry": "Bg", "allowed_in": "Raman", "gruneisen_parameter": 1.3, "slope_cm-1_per_GPa": 2.4, "kinetic_energy_and_motion": "F 97%"}, {"frequency_cm-1": 125, "symmetry": "Ag", "allowed_in": "Raman", "gruneisen_parameter": 3.5, "slope_cm-1_per_GPa": 7.8, "kinetic_energy_and_motion": "F 78%, Li 22%"}, {"frequency_cm-1": 135, "symmetry": "Bu", "allowed_in": "infrared", "gruneisen_parameter": 1.1, "slope_cm-1_per_GPa": 2.7, "kinetic_energy_and_motion": "F 58%, Mn 38%"}, {"frequency_cm-1": 148, "symmetry": "Bg", "allowed_in": "Raman", "gruneisen_parameter": 3.7, "slope_cm-1_per_GPa": 9.8, "kinetic_energy_and_motion": "F 84%, Li 16%"}, {"frequency_cm-1": 158, "symmetry": "Au", "allowed_in": "infrared", "gruneisen_parameter": 1.0, "slope_cm-1_per_GPa": 3.0, "kinetic_energy_and_motion": "F 91%"}, {"frequency_cm-1": 172, "symmetry": "Ag", "allowed_in": "Raman", "gruneisen_parameter": 0.84, "slope_cm-1_per_GPa": 2.6, "kinetic_energy_and_motion": "F 99%"}, {"frequency_cm-1": 182, "symmetry": "Bu", "allowed_in": "infrared", "gruneisen_parameter": 3.36, "slope_cm-1_per_GPa": 11.1, "kinetic_energy_and_motion": "F 59%, Li 41%; stretches Li–F"}, {"frequency_cm-1": 186, "symmetry": "Bg", "allowed_in": "Raman", "gruneisen_parameter": 1.74, "slope_cm-1_per_GPa": 5.9, "kinetic_energy_and_motion": "F 96%"}, {"frequency_cm-1": 188, "symmetry": "Ag", "allowed_in": "Raman", "gruneisen_parameter": 4.22, "slope_cm-1_per_GPa": 14.4, "kinetic_energy_and_motion": "Li 64%, F 36%; stretches Li–F"}, {"frequency_cm-1": 190, "symmetry": "Au", "allowed_in": "infrared", "gruneisen_parameter": 2.85, "slope_cm-1_per_GPa": 9.8, "kinetic_energy_and_motion": "Li 37%, F 34%, Mn 28%; stretches Li–F"}, {"frequency_cm-1": 208, "symmetry": "Bu", "allowed_in": "infrared", "gruneisen_parameter": 0.57, "slope_cm-1_per_GPa": 2.1, "kinetic_energy_and_motion": "F 40%, Li 31%, Mn 30%"}, {"frequency_cm-1": 211, "symmetry": "Bu", "allowed_in": "infrared", "gruneisen_parameter": 0.27, "slope_cm-1_per_GPa": 1.0, "kinetic_energy_and_motion": "F 88%"}, {"frequency_cm-1": 223, "symmetry": "Au", "allowed_in": "infrared", "gruneisen_parameter": 0.99, "slope_cm-1_per_GPa": 4.0, "kinetic_energy_and_motion": "F 46%, Li 35%, Mn 20%"}, {"frequency_cm-1": 224, "symmetry": "Bu", "allowed_in": "infrared", "gruneisen_parameter": 1.23, "slope_cm-1_per_GPa": 5.0, "kinetic_energy_and_motion": "F 57%, Mn 32%"}, {"frequency_cm-1": 229, "symmetry": "Ag", "allowed_in": "Raman", "gruneisen_parameter": 0.99, "slope_cm-1_per_GPa": 4.1, "kinetic_energy_and_motion": "F 74%, Li 26%"}, {"frequency_cm-1": 236, "symmetry": "Bg", "allowed_in": "Raman", "gruneisen_parameter": 0.66, "slope_cm-1_per_GPa": 2.8, "kinetic_energy_and_motion": "F 78%, Li 22%"}, {"frequency_cm-1": 258, "symmetry": "Au", "allowed_in": "infrared", "gruneisen_parameter": 0.85, "slope_cm-1_per_GPa": 4.0, "kinetic_energy_and_motion": "F 55%, Mn 28%, Li 17%"}, {"frequency_cm-1": 264, "symmetry": "Bu", "allowed_in": "infrared", "gruneisen_parameter": 0.73, "slope_cm-1_per_GPa": 3.5, "kinetic_energy_and_motion": "F 65%, Li 19%, Mn 16%"}, {"frequency_cm-1": 273, "symmetry": "Au", "allowed_in": "infrared", "gruneisen_parameter": 0.88, "slope_cm-1_per_GPa": 4.4, "kinetic_energy_and_motion": "F 90%"}, {"frequency_cm-1": 276, "symmetry": "Bg", "allowed_in": "Raman", "gruneisen_parameter": 1.21, "slope_cm-1_per_GPa": 6.0, "kinetic_energy_and_motion": "F 60%, Li 40%; stretches Li–F"}, {"frequency_cm-1": 284, "symmetry": "Ag", "allowed_in": "Raman", "gruneisen_parameter": 0.73, "slope_cm-1_per_GPa": 3.8, "kinetic_energy_and_motion": "F 95%"}, {"frequency_cm-1": 298, "symmetry": "Bg", "allowed_in": "Raman", "gruneisen_parameter": 0.91, "slope_cm-1_per_GPa": 4.9, "kinetic_energy_and_motion": "F 61%, Li 39%; stretches Li–F"}, {"frequency_cm-1": 303, "symmetry": "Bu", "allowed_in": "infrared", "gruneisen_parameter": 0.7, "slope_cm-1_per_GPa": 3.8, "kinetic_energy_and_motion": "F 53%, Li 24%, Mn 23%"}, {"frequency_cm-1": 312, "symmetry": "Ag", "allowed_in": "Raman", "gruneisen_parameter": 0.9, "slope_cm-1_per_GPa": 5.1, "kinetic_energy_and_motion": "F 96%"}, {"frequency_cm-1": 324, "symmetry": "Au", "allowed_in": "infrared", "gruneisen_parameter": 0.68, "slope_cm-1_per_GPa": 4.0, "kinetic_energy_and_motion": "F 72%, Mn 17%"}, {"frequency_cm-1": 346, "symmetry": "Au", "allowed_in": "infrared", "gruneisen_parameter": 1.46, "slope_cm-1_per_GPa": 9.2, "kinetic_energy_and_motion": "F 60%, Mn 29%; stretches Li–F and Mn–F"}, {"frequency_cm-1": 358, "symmetry": "Bg", "allowed_in": "Raman", "gruneisen_parameter": 1.71, "slope_cm-1_per_GPa": 11.1, "kinetic_energy_and_motion": "F 83%, Li 17%"}, {"frequency_cm-1": 364, "symmetry": "Bu", "allowed_in": "infrared", "gruneisen_parameter": 1.74, "slope_cm-1_per_GPa": 11.4, "kinetic_energy_and_motion": "F 71%, Li 25%; stretches Mn–F"}, {"frequency_cm-1": 375, "symmetry": "Ag", "allowed_in": "Raman", "gruneisen_parameter": 1.0, "slope_cm-1_per_GPa": 6.8, "kinetic_energy_and_motion": "F 70%, Li 30%; stretches Li–F and Mn–F"}, {"frequency_cm-1": 378, "symmetry": "Bu", "allowed_in": "infrared", "gruneisen_parameter": 2.24, "slope_cm-1_per_GPa": 15.3, "kinetic_energy_and_motion": "Li 48%, F 48%; stretches Li–F"}, {"frequency_cm-1": 389, "symmetry": "Bg", "allowed_in": "Raman", "gruneisen_parameter": 1.52, "slope_cm-1_per_GPa": 10.7, "kinetic_energy_and_motion": "F 59%, Li 41%; stretches Li–F"}, {"frequency_cm-1": 407, "symmetry": "Bg", "allowed_in": "Raman", "gruneisen_parameter": 1.19, "slope_cm-1_per_GPa": 8.8, "kinetic_energy_and_motion": "Li 58%, F 42%; stretches Li–F"}, {"frequency_cm-1": 412, "symmetry": "Ag", "allowed_in": "Raman", "gruneisen_parameter": 1.94, "slope_cm-1_per_GPa": 14.5, "kinetic_energy_and_motion": "Li 60%, F 40%; stretches Li–F"}, {"frequency_cm-1": 417, "symmetry": "Bu", "allowed_in": "infrared", "gruneisen_parameter": 1.79, "slope_cm-1_per_GPa": 13.5, "kinetic_energy_and_motion": "Li 66%, F 29%; stretches Li–F"}, {"frequency_cm-1": 424, "symmetry": "Au", "allowed_in": "infrared", "gruneisen_parameter": 2.05, "slope_cm-1_per_GPa": 15.7, "kinetic_energy_and_motion": "Li 73%, F 18%; stretches Li–F"}, {"frequency_cm-1": 445, "symmetry": "Au", "allowed_in": "infrared", "gruneisen_parameter": 1.31, "slope_cm-1_per_GPa": 10.6, "kinetic_energy_and_motion": "Li 79%; stretches Li–F"}, {"frequency_cm-1": 453, "symmetry": "Ag", "allowed_in": "Raman", "gruneisen_parameter": 0.99, "slope_cm-1_per_GPa": 8.1, "kinetic_energy_and_motion": "Li 86%; stretches Li–F"}, {"frequency_cm-1": 469, "symmetry": "Bg", "allowed_in": "Raman", "gruneisen_parameter": 0.58, "slope_cm-1_per_GPa": 4.9, "kinetic_energy_and_motion": "F 53%, Li 47%"}, {"frequency_cm-1": 547, "symmetry": "Ag", "allowed_in": "Raman", "gruneisen_parameter": 0.5, "slope_cm-1_per_GPa": 4.9, "kinetic_energy_and_motion": "F 98%; stretches Mn–F"}, {"frequency_cm-1": 560, "symmetry": "Bu", "allowed_in": "infrared", "gruneisen_parameter": 0.22, "slope_cm-1_per_GPa": 2.3, "kinetic_energy_and_motion": "F 60%, Mn 40%; stretches Mn–F"}, {"frequency_cm-1": 561, "symmetry": "Bg", "allowed_in": "Raman", "gruneisen_parameter": 0.77, "slope_cm-1_per_GPa": 7.8, "kinetic_energy_and_motion": "F 86%; stretches Mn–F and Li–F"}, {"frequency_cm-1": 570, "symmetry": "Bu", "allowed_in": "infrared", "gruneisen_parameter": 0.53, "slope_cm-1_per_GPa": 5.5, "kinetic_energy_and_motion": "F 57%, Mn 40%; stretches Mn–F"}, {"frequency_cm-1": 588, "symmetry": "Au", "allowed_in": "infrared", "gruneisen_parameter": 0.08, "slope_cm-1_per_GPa": 0.9, "kinetic_energy_and_motion": "F 51%, Mn 38%; stretches Mn–F"}, {"frequency_cm-1": 603, "symmetry": "Au", "allowed_in": "infrared", "gruneisen_parameter": 0.6, "slope_cm-1_per_GPa": 6.6, "kinetic_energy_and_motion": "F 58%, Mn 40%; stretches Mn–F"}], "bulk_modulus_GPa": 55, "percent_change_of_axes_for_1_percent_of_volume": {"a": 0.53, "b": 0.17, "c": 0.35}}, "structure": {"cell": {"a": 9.902, "b": 4.968, "c": 7.365, "beta": 112.19}, "sites": [["Li", "8f", 0.1334, 0.4908, 0.238], ["Mn", "4a", 0, 0, 0], ["F", "4e", 0, 0.7842, 0.25], ["F", "8f", 0.0852, 0.3123, 0.4531], ["F", "8f", 0.1804, 0.1485, 0.148]], "relaxed_in": "r²SCAN+U (U = 1.7 eV on Mn)", "starting_structure": "a measured one from the Crystallography Open Database"}, "ground_state": {"method": "r²SCAN+U", "program": "dft", "energy_above_hull_meV_per_atom": 0, "magnetic_order": "antiferromagnetic"}, "notes_on_the_results": {"notes": ["A separate calculation of its harmonic spectrum, by frozen waves, found no imaginary mode at its own wavevectors."]}, "run_times": {"this_property": ["r²SCAN+U relaxation in a fixed cell, 9 runs (32 atoms, 120 k-points, spin-polarised): from 36 s (1 step) to 2.1 min (5 steps) on 16 vCPUs (AMD EPYC), summing to 14 min.", "r²SCAN+U finite-difference Γ-point phonons with their ground state, 3 runs (32 atoms, 60 k-points, spin-polarised): 35 to 50 min each on 16 vCPUs (Intel Xeon), summing to 2.0 h.", "Together these used 37 vCPU-hours."]}}